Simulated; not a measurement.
{"formula": "K2U2MoO10", "space_group": "P2_1/c", "property": "effective masses", "method": {"name": "r²SCAN without spin–orbit coupling or phonons, as the bare bands' conductivity masses, averaged over each edge's carriers at 300 K", "program": "The DFT code and BoltzTraP2 26.3.1"}, "notes": ["A carrier's mass is the harmonic mean over directions.", "The distance to the next band is the least at one k-point, among the states within 0.1 eV of the edge.", "A density-of-states mass gives the effective density of states at 300 K, and can lie under the conductivity mass where a band isn't parabolic.", "Values are capped at 50 mₑ. A heavier mass is only rough, and the interpolation's noise can make it far too light.", "In reality an actinide's 5f bands are much changed by spin–orbit coupling and by correlation, which are left out, so the figures for any edge that is made of them are only a rough guide.", "Coordinates of k are in the reciprocal axes of the conventional cell.", "The remaining notes are on the crystal's structure and ground state.", "Where empty 5f levels set the gap, that in r²SCAN can be far narrower than a hybrid functional's, and we haven't tested it against measurement.", "With spin–orbit coupling a gap in r²SCAN is usually too narrow, so it needn't be nearer the real one than the gap without."], "caution": "Some of these results are doubtful; see the notes after them.", "structure": {"cell": {"a": 8.111, "b": 16.088, "c": 8.324, "beta": 104.9}, "sites": [["K", "4e", 0.0685, 0.0496, 0.2745], ["K", "4e", 0.3173, 0.2389, 0.0735], ["U", "4e", 0.374, 0.5774, 0.5842], ["U", "4e", 0.3917, 0.5741, 0.1069], ["Mo", "4e", 0.139, 0.7393, 0.7906], ["O", "4e", 0.0706, 0.225, 0.2563], ["O", "4e", 0.1675, 0.6773, 0.6238], ["O", "4e", 0.1803, 0.6712, 0.9636], ["O", "4e", 0.186, 0.5131, 0.5077], ["O", "4e", 0.21, -0.005, 0.5906], ["O", "4e", 0.2809, 0.6731, 0.3231], ["O", "4e", 0.4051, 0.5354, 0.8541], ["O", "4e", 0.4346, 0.1488, 0.377], ["O", "4e", 0.4508, 0.1501, 0.8416], ["O", "4e", 0.4788, 0.5428, 0.3696]], "relaxed_in": "r²SCAN", "starting_structure": "a measured one from the Crystallography Open Database"}, "values": {"electron_mass_mₑ": 27, "electron_masses_by_direction_mₑ": {"along c": 14, "along b": 26, "normal to the bc plane": "over 50"}, "electron_density_of_states_mass_mₑ": 15, "effective_density_of_conduction_states_at_300_K_per_cm3": 1.5e+21, "conduction_bottom_at": "zone-boundary point k = (0.5, 0, 0)", "distance_to_the_next_conduction_band_eV": 0.0, "hole_mass_mₑ": 7.0, "hole_masses_by_direction_mₑ": {"along c": 2.7, "along b": 32, "normal to the bc plane": 40}, "hole_density_of_states_mass_mₑ": 7.4, "effective_density_of_valence_states_at_300_K_per_cm3": 5.1e+20, "valence_top_at": "Γ", "distance_to_the_next_valence_band_eV": 0.0}, "ground_state": {"method": "r²SCAN", "program": "dft", "energy_above_hull_meV_per_atom": 0, "magnetic_order": "none"}, "notes_on_the_results": {"notes": ["The conduction band comes within 0.02 eV of its bottom at Γ too.", "Electrons, whose edge lies at the zone-boundary point k = (0.5, 0, 0): 13.9 mₑ along c, 26.4 along b and over 2200 normal to the bc plane, with a harmonic mean of 27.2. Their band comes within 0.02 eV of that edge at Γ, where the gap counts as direct. Their density-of-states mass, with all bands and valleys, is 15.4 mₑ. At the edge's own wavevector, the next band lies 0.03 eV higher. Among the states within 0.1 eV of the edge, that vertical distance falls to zero.", "The remaining notes are on the crystal's structure and ground state.", "The ground state's band edges weren't searched for again with spin–orbit coupling, so its gap with that may be too wide."], "on_the_method": {"known_error": "We have no test on bands as narrow as its electrons' and holes', whose masses depend strongly on the functional, and whose real carriers often hop as small polarons."}}, "run_times": {"this_property": ["r²SCAN single point with band energies, 6 runs (60 atoms, 12 k-points): from 18 s (bands at 1 k-point) to 3.5 min (bands at 320 k-points) on 16 vCPUs, summing to 12 min.", "BoltzTraP2, band interpolation and Boltzmann transport (60 atoms, 24 bands, 325 irreducible k-points): 7 s on 4 vCPUs (AMD EPYC).", "Together these used 3.1 vCPU-hours."]}}